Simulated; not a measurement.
{"formula": "KSrGeCl5", "space_group": "C2/c", "property": "electric field gradients and quadrupole couplings", "method": {"name": "r²SCAN+rVV10", "program": "dft", "known_error": "In our tests on 74 crystals, 83 quadrupole couplings of various elements lay typically 10% from the measured ones, and within 25% four times in five, though small ones can be far off."}, "notes": ["The gradients are for atoms at rest. Vzz is the tensor's principal value of largest size. A coupling is the size of eQVzz/h, for the isotope's tabulated quadrupole moment Q (Stone, IAEA, INDC(NDS)-0833, 2021). A site's number counts its element's sites in the structure's order.", "The remaining notes are on the crystal's structure and ground state.", "The gap of a halide in r²SCAN+rVV10 is typically 25 to 35% too narrow, by our tests."], "caution": "Some of these results are doubtful; see the notes after them.", "values": {"sites": {"K": {"Vzz_1e21_V_per_m2": 1.38, "asymmetry": 0.51, "isotope": "39K", "quadrupole_coupling_size_MHz": 2.01, "highest_NQR_line_MHz": 1.05}, "Sr": {"Vzz_1e21_V_per_m2": 6.23, "asymmetry": 0.8, "isotope": "87Sr", "quadrupole_coupling_size_MHz": 46.0, "highest_NQR_line_MHz": 7.25}, "Ge": {"Vzz_1e21_V_per_m2": -7.2, "asymmetry": 0.3, "isotope": "73Ge", "quadrupole_coupling_size_MHz": 34.1, "highest_NQR_line_MHz": 5.65}, "Cl1": {"Vzz_1e21_V_per_m2": 2.93, "asymmetry": 0.99, "isotope": "35Cl", "quadrupole_coupling_size_MHz": 5.8, "highest_NQR_line_MHz": 3.34}, "Cl2": {"Vzz_1e21_V_per_m2": 12.8, "asymmetry": 0.06, "Vzz_axis": "towards a neighbouring Ge", "isotope": "35Cl", "quadrupole_coupling_size_MHz": 25.3, "highest_NQR_line_MHz": 12.7}, "Cl3": {"Vzz_1e21_V_per_m2": 5.3, "asymmetry": 0.1, "Vzz_axis": "towards a neighbouring Ge", "isotope": "35Cl", "quadrupole_coupling_size_MHz": 10.5, "highest_NQR_line_MHz": 5.24}}}, "structure": {"cell": {"a": 10.132, "b": 10.988, "c": 9.674, "beta": 113.2}, "sites": [["K", "4e", 0, 0.0839, 0.25], ["Sr", "4c", 0.25, 0.25, 0], ["Ge", "4e", 0, 0.4888, 0.25], ["Cl", "4e", 0, 0.8071, 0.25], ["Cl", "8f", 0.0144, 0.338, 0.0814], ["Cl", "8f", 0.2158, 0.0076, 0.0965]], "relaxed_in": "r²SCAN+rVV10", "starting_structure": "a calculated one from the Alexandria database"}, "ground_state": {"method": "r²SCAN+rVV10", "program": "dft", "energy_above_hull_meV_per_atom": 102, "magnetic_order": "none"}, "notes_on_the_results": {"notes": ["By Löwdin's projections, Cl1's p orbital along the axis of Vzz holds 1.82 electrons, and the two across it 1.87 each on average; Cl2's p orbital along the axis of Vzz holds 1.62 electrons, and the two across it 1.90 each on average; Cl3's p orbital along the axis of Vzz holds 1.76 electrons, and the two across it 1.89 each on average. These counts move charge from anions to cations, so they compare only between sites with like neighbours, and to about 0.03 electron. In our tests such counts followed large changes of a gradient, but not always those of about 10%.", "Where the asymmetry is near 1, Vzz's sign and axis say little."]}, "run_times": {"this_property": ["r²SCAN+rVV10 single point with electric field gradients (16 atoms, 96 k-points): 16 s on 16 vCPUs (Intel Xeon).", "r²SCAN+rVV10 single point (16 atoms, 96 k-points): 23 s on 16 vCPUs (Intel Xeon).", "Together these used 10 vCPU-minutes."]}}